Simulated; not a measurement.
{"material": "amorphous SiO₂/largely crystalline HfO₂ with an oxide layer of 50% Be and 50% Tm", "family": "dipole layers between amorphous silica and largely crystalline hafnia", "design": {"dopant": "Be", "codopant": "Tm", "share": 50}, "added_cations_1e14_per_cm2": {"Be": 3.63, "Tm": 3.63}, "method": "Learned potentials made this structure. NEP89 quenched the two films, and PET-MAD relaxed them, and then, with every mass set to 25 u, melted the middle of the stack at 5000 K, held it at 3200 K for 4.5 ps, cooled it to 1400 K in 9 ps and then to 100 K, and relaxed it. r²SCAN in our DFT code at 500 eV (PAW, Γ point, dipole correction) then relaxed it for up to 12 steps, towards 0.12 eV/Å. Atoms tagged 0 stayed where the potentials put them, and those tagged 2 moved as one body. The undoped stacks' and crystalline oxides' values were calculated beforehand in our DFT code, with the same PAW files. A threshold shift is the vacuum step of a blank, which is the same stack with a layer of HfO₂, less this stack's. The learned potential is poor for open 4f shells, so it melted Lu in place of Tm, and only the DFT relaxation tells the two apart. There Tm is trivalent, with its 4f electrons held in the core, so their levels are left out of the gap.", "check_against_measurements": "This method missed its check: for six elements, differences between mean shifts were 0.32 V off, where 0.25 was allowed and predicting no change gives 0.44. That supports a large change's direction, and not its size. The other quantities are unchecked. No measured shift was compared for Be. No measured shift was compared for Tm.", "limits": "There is no silicon channel, gate metal or fixed charge, and the layer was put at the interface by hand. The potentials have no explicit long-range electrostatics. PET-MAD's energies favour large dipoles more than r²SCAN's do, so it probably exaggerates differences between layers. The slab's free faces can set its gap. The melt's height is fixed by an assumed volume for each oxide, which the added thickness mostly repeats.", "note": "This is one small glass. Its step scatters from glass to glass by 0.6 to 1.2 V, depending on the layer, so only the mean of many is a prediction. A state's shares are as our DFT code divides it among the atoms, and another division would give other shares.", "caution": "Some of these results are doubtful; see the notes after them.", "zero_of_the_shifts": "The blank only adds HfO₂ to HfO₂, which should shift nothing, yet its vacuum step lies 0.26 ± 0.05 V from that of the stack with no layer, for an unknown cause. So the zero of these shifts is unsure by about that much, and those from the blank were mostly more negative than the measured ones. This layer's mean shift is negative from the blank and positive from the stack with no layer, so the calculation doesn't show which way it moves a threshold.", "threshold_shift_of_all_cells_V": {"mean": -0.06, "standard_error": 0.083, "cells": 127, "mean_from_the_stack_with_no_layer": 0.203}, "r2SCAN": {"vacuum_step_hafnia_less_silica_eV": -1.837, "slab_gap_eV": 3.866, "highest_filled_state_shares": {"O": 0.95, "Si": 0.03, "Hf": 0.0, "Be": 0.0, "Tm": 0.01}, "lowest_empty_state_shares": {"O": 0.41, "Si": 0.0, "Hf": 0.59, "Be": 0.0, "Tm": 0.0}, "threshold_shift_V": -0.09, "largest_force_left_eV_per_angstrom": 0.296, "dopants": {"Be": {"effective_coordination_number": 3.16, "oxygen_bond_angstrom": 1.591, "share_of_its_oxygens_on_Si": 0.69, "share_of_its_oxygens_on_Hf": 0.54}, "Tm": {"effective_coordination_number": 5.17, "oxygen_bond_angstrom": 2.213, "share_of_its_oxygens_on_Si": 0.68, "share_of_its_oxygens_on_Hf": 0.45}}, "Si_O_Si_bridges": 38, "oxygens_on_one_Si": 22, "O_O_bonds": 0}, "structure_from_the_learned_potentials": {"cell_angstrom": [10.5, 10.5, 28.0], "elements": "O O O O Si O O Si Si Si O O Si O O O O Si Si O O O O O Si Si O Si O O O O O Si Si Si O Si Si Si Si O O O O O O Si O O O O O O O O O O Si Si Si O O Si O O Si O O O Si O O O O O Hf O O Hf O O O O Hf O O O O O O O Hf O Hf O Hf O O Hf O O Hf Hf Hf Hf O Hf Hf O O Hf O O Hf O O O O O O Hf Hf O Hf O O O O O Hf Hf Hf O O Hf O Hf O O Hf O O O Be Tm O Be Tm O O O Be O O Be O O O O Tm Tm", "tags": "101101000001100010010001011001010111111110001101100101011110111010010001211112222122122111112211122211121112211212122121211121121212222212211222111111111111111111", "positions_angstrom": [[2.835, 8.765, 10.056], [8.428, 9.501, 7.47], [1.1, 2.718, 9.722], [7.822, 5.793, 14.212], [6.46, 1.243, 5.993], [8.934, 8.187, 11.666], [7.334, 5.438, 5.71], [0.918, 10.482, 6.508], [5.293, 10.36, 8.238], [8.407, 6.592, 6.169], [3.147, 2.494, 6.076], [5.414, 6.606, 13.495], [8.021, 9.373, 11.046], [2.041, 4.934, 6.047], [6.105, 4.55, 7.96], [6.341, 0.931, 7.586], [5.337, 0.067, 9.818], [0.314, 2.493, 8.32], [7.405, 8.448, 8.165], [2.006, 8.096, 12.762], [0.814, 1.424, 7.23], [8.409, 8.034, 5.338], [5.873, 8.886, 7.777], [4.738, 5.08, 10.266], [0.693, 5.272, 6.914], [5.444, 10.347, 12.675], [5.415, 1.379, 12.008], [3.574, 0.929, 6.122], [9.287, 2.164, 8.713], [4.716, 2.667, 9.784], [3.861, 0.274, 7.597], [4.063, 9.59, 12.457], [2.281, 0.068, 5.61], [1.486, 9.3, 9.313], [1.699, 6.505, 12.446], [6.65, 5.604, 13.052], [4.388, 4.813, 15.271], [0.619, 6.559, 9.687], [8.644, 1.831, 10.157], [4.345, 4.423, 16.905], [10.369, 0.891, 13.523], [7.872, 6.982, 7.661], [10.147, 10.115, 5.559], [5.003, 0.852, 5.323], [6.73, 9.606, 11.972], [0.389, 8.161, 9.766], [0.218, 3.897, 7.579], [5.665, 1.536, 10.422], [0.244, 6.078, 13.025], [9.927, 5.966, 6.143], [1.153, 6.205, 8.142], [2.744, 2.294, 11.644], [7.592, 0.254, 5.333], [9.252, 10.16, 13.547], [3.555, 4.084, 8.087], [8.719, 0.213, 10.51], [1.724, 6.111, 10.855], [7.074, 2.108, 10.01], [1.51, 1.62, 10.893], [6.264, 4.364, 6.328], [4.099, 6.139, 14.34], [1.422, 0.298, 9.916], [9.689, 5.946, 10.263], [4.898, 4.13, 9.001], [9.149, 2.869, 11.244], [6.743, 2.852, 5.879], [3.355, 4.049, 6.461], [5.987, 4.167, 12.831], [0.94, 9.397, 7.712], [4.732, 4.597, 5.773], [8.635, 9.6, 5.86], [7.57, 8.367, 9.778], [4.568, 9.605, 20.861], [0.358, 7.958, 15.257], [0.46, 1.144, 12.04], [0.794, 0.838, 18.959], [9.834, 4.434, 17.471], [7.337, 0.858, 22.621], [2.039, 9.603, 20.655], [0.797, 2.605, 22.243], [7.336, 7.861, 22.633], [6.484, 1.568, 16.476], [7.336, 4.354, 22.627], [4.893, 4.359, 22.67], [7.373, 10.17, 15.45], [4.893, 7.853, 22.672], [4.572, 2.607, 20.856], [8.475, 7.698, 18.964], [5.927, 0.864, 18.785], [8.31, 4.413, 18.888], [3.132, 4.307, 19.115], [3.137, 9.512, 16.69], [6.042, 2.606, 22.25], [9.815, 9.604, 20.864], [1.965, 2.656, 18.577], [3.554, 2.957, 17.003], [7.076, 2.542, 18.139], [4.894, 0.858, 22.672], [7.288, 6.114, 20.672], [6.04, 9.605, 22.253], [0.743, 7.87, 18.754], [5.882, 7.84, 18.798], [1.95, 9.032, 14.952], [0.791, 6.106, 22.246], [9.913, 0.814, 17.488], [1.934, 9.637, 18.549], [8.485, 1.103, 18.887], [3.453, 7.855, 21.141], [6.036, 6.106, 22.253], [0.674, 4.343, 18.965], [0.573, 9.698, 16.992], [8.7, 7.857, 21.154], [8.495, 9.555, 17.303], [7.286, 9.607, 20.668], [7.128, 6.2, 18.403], [4.57, 6.107, 20.853], [10.149, 4.359, 22.674], [5.781, 4.239, 17.75], [2.09, 7.859, 22.619], [0.444, 2.622, 17.123], [9.816, 6.109, 20.86], [1.948, 6.017, 18.604], [6.96, 9.599, 18.635], [3.236, 0.844, 18.846], [3.456, 4.357, 21.138], [5.82, 9.494, 16.83], [5.836, 0.021, 14.226], [2.043, 2.608, 20.655], [8.568, 6.193, 16.865], [2.09, 4.352, 22.612], [4.545, 7.824, 17.161], [3.458, 0.856, 21.138], [8.704, 4.358, 21.153], [10.15, 0.857, 22.672], [9.819, 2.609, 20.86], [0.795, 9.603, 22.245], [3.252, 7.924, 18.868], [8.707, 0.857, 21.15], [2.09, 0.853, 22.609], [0.586, 6.007, 17.057], [9.92, 7.849, 17.273], [2.04, 6.112, 20.659], [10.147, 7.854, 22.677], [7.292, 2.611, 20.666], [8.498, 6.888, 10.806], [4.125, 3.88, 11.848], [8.933, 0.906, 15.716], [8.992, 2.375, 15.307], [9.335, 4.604, 12.203], [3.632, 5.874, 17.358], [6.148, 6.668, 16.565], [8.485, 3.199, 16.566], [7.464, 6.674, 15.595], [7.618, 5.92, 11.732], [9.814, 2.412, 14.001], [3.043, 8.871, 11.585], [2.988, 5.633, 13.145], [7.852, 8.214, 15.13], [3.546, 7.445, 15.16], [1.177, 0.224, 14.361], [9.378, 7.946, 13.712], [4.562, 0.865, 17.084]]}, "structure_after_r2SCAN": {"cell_angstrom": [10.5, 10.5, 28.0], "elements": "O O O O Si O O Si Si Si O O Si O O O O Si Si O O O O O Si Si O Si O O O O O Si Si Si O Si Si Si Si O O O O O O Si O O O O O O O O O O Si Si Si O O Si O O Si O O O Si O O O O O Hf O O Hf O O O O Hf O O O O O O O Hf O Hf O Hf O O Hf O O Hf Hf Hf Hf O Hf Hf O O Hf O O Hf O O O O O O Hf Hf O Hf O O O O O Hf Hf Hf O O Hf O Hf O O Hf O O O Be Tm O Be Tm O O O Be O O Be O O O O Tm Tm", "tags": "101101000001100010010001011001010111111110001101100101011110111010010001211112222122122111112211122211121112211212122121211121121212222212211222111111111111111111", "positions_angstrom": [[3.049, 8.876, 9.954], [8.428, 9.501, 7.47], [1.144, 2.745, 9.69], [8.176, 5.643, 14.022], [6.46, 1.243, 5.993], [8.962, 8.178, 11.563], [7.334, 5.438, 5.71], [0.918, 10.482, 6.508], [5.293, 10.36, 8.238], [8.407, 6.592, 6.169], [3.147, 2.494, 6.076], [5.772, 6.614, 13.332], [8.008, 9.369, 11.003], [2.041, 4.934, 6.047], [6.105, 4.55, 7.96], [6.341, 0.931, 7.586], [5.345, 0.055, 9.824], [0.314, 2.493, 8.32], [7.405, 8.448, 8.165], [2.285, 8.108, 12.525], [0.814, 1.424, 7.23], [8.409, 8.034, 5.338], [5.873, 8.886, 7.777], [4.806, 5.046, 10.296], [0.693, 5.272, 6.914], [5.568, 10.462, 12.739], [5.438, 1.43, 11.974], [3.574, 0.929, 6.122], [9.287, 2.164, 8.713], [4.707, 2.648, 9.744], [3.861, 0.274, 7.597], [4.116, 9.7, 12.663], [2.281, 0.068, 5.61], [1.624, 9.331, 9.271], [2.022, 6.487, 12.332], [6.919, 5.506, 12.937], [4.769, 4.935, 15.207], [0.787, 6.558, 9.694], [8.635, 1.837, 10.149], [4.887, 4.57, 16.913], [10.576, 1.093, 13.485], [7.872, 6.982, 7.661], [10.147, 10.115, 5.559], [5.003, 0.852, 5.323], [6.772, 9.644, 12.015], [0.616, 8.167, 9.842], [0.218, 3.897, 7.579], [5.674, 1.536, 10.368], [0.574, 6.134, 12.959], [9.927, 5.966, 6.143], [1.153, 6.205, 8.142], [2.802, 2.297, 11.634], [7.592, 0.254, 5.333], [9.4, 10.323, 13.357], [3.555, 4.084, 8.087], [8.703, 0.218, 10.493], [1.975, 6.064, 10.76], [7.07, 2.112, 9.959], [1.583, 1.65, 10.836], [6.264, 4.364, 6.328], [4.476, 6.19, 14.222], [1.533, 0.324, 9.867], [9.898, 5.948, 10.292], [4.898, 4.13, 9.001], [9.099, 2.891, 11.225], [6.743, 2.852, 5.879], [3.355, 4.049, 6.461], [6.175, 4.099, 12.819], [0.94, 9.397, 7.712], [4.732, 4.597, 5.773], [8.635, 9.6, 5.86], [7.478, 8.434, 9.762], [5.336, 9.832, 20.432], [1.004, 8.232, 14.934], [0.474, 1.204, 11.914], [1.498, 1.095, 18.556], [10.567, 4.649, 17.117], [8.105, 1.086, 22.192], [2.807, 9.831, 20.226], [1.565, 2.833, 21.814], [8.104, 8.089, 22.204], [7.388, 1.644, 16.081], [8.104, 4.582, 22.198], [5.661, 4.587, 22.24], [8.053, 10.321, 15.015], [5.661, 8.081, 22.243], [5.34, 2.835, 20.427], [9.2, 7.982, 18.53], [6.621, 1.099, 18.355], [9.078, 4.641, 18.551], [3.992, 4.449, 18.566], [3.79, 9.791, 16.237], [6.81, 2.833, 21.821], [10.583, 9.832, 20.435], [2.687, 2.792, 18.139], [4.236, 3.011, 16.673], [7.768, 2.732, 17.845], [5.663, 1.085, 22.243], [8.056, 6.342, 20.243], [6.808, 9.832, 21.824], [1.48, 8.067, 18.347], [6.615, 8.046, 18.46], [2.616, 9.305, 14.48], [1.559, 6.333, 21.817], [10.604, 1.057, 17.114], [2.668, 9.885, 18.131], [9.201, 1.245, 18.532], [4.222, 8.083, 20.712], [6.804, 6.334, 21.824], [1.473, 4.573, 18.554], [1.201, 9.927, 16.705], [9.469, 8.085, 20.725], [9.151, 9.823, 16.785], [8.054, 9.834, 20.239], [7.831, 6.424, 18.022], [5.338, 6.335, 20.424], [10.917, 4.587, 22.245], [6.459, 4.377, 17.504], [2.858, 8.086, 22.19], [1.157, 2.849, 16.719], [10.585, 6.337, 20.431], [2.616, 6.303, 18.193], [7.679, 9.814, 18.21], [3.97, 1.02, 18.433], [4.224, 4.584, 20.709], [6.515, 9.644, 16.5], [6.065, 0.237, 14.248], [2.811, 2.836, 20.226], [9.26, 6.365, 16.49], [2.858, 4.58, 22.183], [5.237, 8.051, 16.797], [4.226, 1.083, 20.709], [9.472, 4.585, 20.724], [10.918, 1.085, 22.243], [10.587, 2.837, 20.431], [1.563, 9.831, 21.816], [3.985, 8.246, 18.488], [9.475, 1.084, 20.721], [2.858, 1.081, 22.18], [1.284, 6.229, 16.646], [10.63, 8.06, 16.868], [2.808, 6.34, 20.23], [10.916, 8.081, 22.248], [8.06, 2.839, 20.237], [8.669, 6.784, 10.814], [4.294, 3.795, 11.874], [9.821, 1.149, 15.198], [9.483, 2.654, 15.043], [9.596, 4.543, 12.24], [4.371, 6.184, 17.168], [6.791, 6.816, 16.256], [9.166, 3.353, 16.366], [8.043, 6.746, 15.243], [7.782, 5.795, 11.58], [10.141, 2.823, 13.672], [3.256, 8.945, 11.472], [3.301, 5.684, 13.08], [8.417, 8.269, 14.756], [4.011, 7.582, 14.941], [1.516, 0.382, 14.046], [9.995, 8.123, 13.404], [5.317, 1.036, 16.528]]}, "notes_on_the_results": {"known_limit": "Where our DFT code holds a lanthanide's 4f shell in the core, it uses pslibrary's PAW files with an added f projector. That projector was set by agreement with VASP, so a repeat in VASP isn't wholly independent. "}, "run_times": ["melt and quench of 2 cells with the learned potential PET-MAD, 64 runs (162 atoms): 2,083 to 5,245 s each on 4 vCPUs (AMD EPYC, Intel Xeon).", "r²SCAN relaxation in our DFT code, 128 runs (162 atoms): 116 to 1,040 s each on 16 vCPUs (AMD EPYC, Intel Xeon).", "HSE06 single point in our DFT code, 4 runs (162 atoms): 441 to 1,067 s each on 16 vCPUs (AMD EPYC, Intel Xeon)."]}